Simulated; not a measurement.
{"formula": "V8Mo4Cr", "space_group": "C2/m", "property": "optical response and colour of a metal", "method": {"name": "r²SCAN", "program": "dft", "known_error": "In our tests on 21 metals, its reflectance near 633 nm missed the measured one by 4 percentage points in the median, but by 19 to 28 in copper, TiN and AuAl₂, and in an earlier test by 38 in VN."}, "notes": ["The spectrum is that of independent particles, without local fields or spin–orbit coupling. The free electrons' damping isn't calculated, but taken as 0.1 eV. The transitions between bands are smeared by 0.1 eV, and their lifetimes, which would smooth peaks and dips, are left out.", "A reflectance is a flat surface's at normal incidence, and the colour is that of its mirror reflection in daylight. They and ε are means over polarisations. The film is free-standing and has that mean ε, and the sunlight is AM1.5G. The sphere is far smaller than the wavelength, and a value for a range is a mean over photon energy. The dip is the lowest clear local minimum from 390 to 750 nm, and its place is only rough.", "The lowest plasmon is taken as the first energy at which ε₁ rises through zero with an ε₂ under 2, or under 5 if that zero is sharp. The strongest peak of energy loss can lie far higher. Over 8 eV ε₁ often grazes zero, so the plasmon can be many eV wide, and another zero could have counted. Its energy hasn't been tested against measurement.", "The remaining notes are on the crystal's structure and ground state.", "r²SCAN puts the magnetic metals Cr, Fe and Co too low in energy beside many of their compounds, so one that has been made can seem unstable, most of all where that element is among its competing phases."], "structure": {"cell": {"a": 9.028, "b": 4.306, "c": 9.795, "beta": 110.02}, "sites": [["V", "4i", 0.0794, 0, 0.7767], ["V", "4i", 0.2332, 0, 0.3073], ["V", "4i", 0.3057, 0, 0.074], ["V", "4i", 0.4585, 0, 0.6201], ["Mo", "4i", 0.1509, 0, 0.5377], ["Mo", "4i", 0.3849, 0, 0.8484], ["Cr", "2a", 0, 0, 0]], "relaxed_in": "r²SCAN", "starting_structure": "a calculated one from the Alexandria database"}, "values": {"unscreened_plasma_energy_of_free_electrons_eV": 4.77, "least_unscreened_plasma_energy_over_polarisations_eV": 4.37, "polarisation_of_plasmon_and_onset": "in the direction in which the crystal conducts best", "lowest_plasmon_eV": 10.88, "interband_onset_eV": null, "reflectance_percent": {"450 nm": 57, "550 nm": 60, "633 nm": 61, "650 nm": 61}, "permittivity_at_633_nm": {"ε1": -1.5, "ε2": 29}, "dip_in_reflectance": {"wavelength_nm": 400, "reflectance_percent": 55}, "interband_ε2": {"0.5 eV": 134, "0.75 eV": 57, "1 eV": 38, "1.25 eV": 33, "1.5 eV": 32, "2 eV": 29, "3 eV": 23, "5 eV": 13}, "plasmonic_quality_−ε1/ε2_at_633_nm": 0.05, "colour_CIELAB": {"L*": 82, "a*": -1, "b*": 3, "C*": 3}, "sunlight_absorbed_by_an_opaque_piece_percent": 33, "daylight_through_a_10_nm_film_percent": 15, "width_of_hyperbolic_range_eV": 0.0, "absorption_of_a_small_sphere_in_water_um2_per_um3": {"400 to 700 nm": 10, "700 to 1350 nm": 3.9}, "mean_interband_ε2_from_800_to_2500_nm": 49}, "ground_state": {"method": "r²SCAN", "program": "dft", "energy_above_hull_meV_per_atom": 31, "magnetic_order": "none"}, "notes_on_the_results": {"notes": ["The free electrons' plasma energy is 4.77 eV (5.2 along b, 4.7 at 52° from a and 4.4 at 32° from c). The plasmon is given for light polarised in the direction in which the crystal conducts best. That polarisation's ε₁ first rises through zero at 1.99 eV, but with an ε₂ of 28 that is too damped to count as a plasmon. The lowest zero that is sharp, or has little loss, is the plasmon at 10.88 eV.", "Up to 8 eV, the mean ε₂ of the transitions between bands has a local peak of 4.5 at 7.7 eV. For light polarised in the direction in which the crystal conducts best, the ε₂ of the transitions between bands is already over 1 at 0.3 eV, the lowest energy that is looked at, so no onset is given. A clear window, in which it stays under 1 just above the plasmon, is looked for only where the plasmon lies under 5 eV.", "At 633 nm, depending on the polarisation, the reflectance runs from 59 to 62%, a contrast of 3 points.", "The absorption of a small sphere of it in water has no strong, clear peak between 0.5 and 5 eV, but rises to 26 μm² per μm³ by 5 eV. The sphere's plasmon needs ε₁ near −3.5 and a small ε₂.", "From 2.66 eV to 3.00 eV, ε₁ is negative for one polarisation and positive for another, and that is the widest of several such stretches. But to count as hyperbolic it has to be larger in size than ε₂ in both, and no such range is 0.05 eV wide. Within that stretch it comes nearest at 2.90 eV, where ε is −1.2 + 22i along c and 1.2 + 24i along b."]}, "run_times": {"this_property": ["r²SCAN single point with independent-particle optics (13 atoms, 320 k-points, 160-point k-mesh for the optics, 209 bands, k·p interpolation between the k-points): 90 s on 16 vCPUs (AMD EPYC)."]}}